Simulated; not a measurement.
{"material": "amorphous Ca₀.₆Si₀.₄O₁.₄ on 4H-SiC", "family": "amorphous insulators on GaN and silicon carbide", "design": {"channel": "4H-SiC", "host": "Ca", "guest": "Si", "share": 0.4, "nitrogen": 0}, "what": "one cell of amorphous Ca₀.₆Si₀.₄O₁.₄", "formula": "Ca28O66Si19", "method": "Quenched from the melt with the learned potential PET-MAD, which also gave the vibrations, and relaxed with its cell in r²SCAN (our DFT code). The gap with vibrations is from one snapshot, so its difference from the gap at rest is noisy. A gap is at Γ. It passes over one filled level for every 20 anions, and up to as many empty ones that are spread over fewer than ten atoms. The optical permittivity is from r²SCAN in VASP.", "check_against_measurements": {"summary": "Barriers for holes were compared with 18 photoemission values from three groups, mostly of simple oxides on GaN. A change of insulator within one group's values was 0.63 eV off, against 1.03 eV for predicting no change, but among the metal oxides alone it was hardly better than predicting no change. Barriers for electrons failed the same check (1.6 eV off, no better than no change), and oxynitrides, the interface's own dipole and the other properties are unchecked.", "properties": {"barrier for holes": {"bar": "missed, with an error in a change of 0.63 eV, where 0.5 was allowed and predicting no change gives 1.03", "least_change_taken_as_resolved": "0.65 eV"}}, "failed": {"barrier for electrons": "an error in a change of 1.63 eV, against a bar of 0.50 and 1.60 for predicting no change"}}, "known_limit": "Against 12 measured cases on GaN and SiC, ten of this method's conduction edges were within about 0.8 eV, as often high as low. MgO's was about 3 eV too low, and that of an oxide of Al and Ti 1.5 eV too high. So a change in the barrier for electrons between insulators was no better than predicting none.", "caveats": ["By our own rule, a cell is partly crystallised if its cations' strongest Bragg peak is over half a perfect crystal's. Glassy ones have 0.15 to 0.4 of it, and some lie between.", "The hybrid's gaps of these glasses can miss those of real films by about 2 eV either way. Silica's is 9.9 eV against a measured 8.9 (Afanas'ev and Stesmans, 2000), and MgO's barriers on GaN are 2.3 eV for holes and 0.1 for electrons, against a measured 1.2 and 2.8 (Supardan and colleagues, 2019)."], "quench_ps": 13.8, "partly_crystallised": false, "density_g_cm3": 2.677, "optical_permittivity_zz": 2.627, "gap_ev": {"r2scan": 4.166, "hse06": 5.106, "dielectric_dependent_pbe0": 6.981, "dielectric_dependent_pbe0_with_vibrations": 6.738}, "cations": {"Ca": {"anions_around": 5.75, "median_bond_angstrom": 2.37}, "Si": {"anions_around": 4.0, "median_bond_angstrom": 1.627}}, "largest_force_left_ev_angstrom": 0.04, "structure_from_learned_potential": {"lattice_angstrom": [[11.941, 0.0, 0.0], [0.0, 11.941, 0.0], [0.0, 0.0, 11.941]], "sites_fractional": [["O", 0.1096, 0.9415, 0.8577], ["O", 0.9575, 0.1028, 0.4017], ["O", 0.5944, 0.5123, 0.5824], ["O", 0.3291, 0.5324, 0.7156], ["Ca", 0.6519, 0.5871, 0.4064], ["Ca", 0.7314, 0.9079, 0.0163], ["Ca", 0.6333, 0.1727, 0.9606], ["Ca", 0.0337, 0.5128, 0.2904], ["O", 0.291, 0.8493, 0.2125], ["Si", 0.9523, 0.0021, 0.0853], ["O", 0.061, 0.6491, 0.512], ["Ca", 0.3655, 0.9114, 0.3823], ["Si", 0.6182, 0.7495, 0.8444], ["O", 0.779, 0.2933, 0.5211], ["O", 0.7648, 0.4743, 0.8307], ["Si", 0.689, 0.3889, 0.9001], ["Ca", 0.9024, 0.7285, 0.4432], ["O", 0.8053, 0.9872, 0.4996], ["O", 0.7341, 0.2474, 0.2998], ["Ca", 0.4689, 0.1628, 0.6574], ["O", 0.2995, 0.2119, 0.7323], ["Ca", 0.2708, 0.3739, 0.3533], ["O", 0.473, 0.9229, 0.1081], ["Ca", 0.5009, 0.4814, 0.7619], ["O", 0.1922, 0.2269, 0.4801], ["O", 0.7181, 0.7811, 0.7535], ["Ca", 0.7948, 0.0522, 0.3083], ["Si", 0.3557, 0.848, 0.0978], ["O", 0.5363, 0.876, 0.4387], ["O", 0.4908, 0.0885, 0.8545], ["O", 0.646, 0.9065, 0.2484], ["O", 0.5684, 0.9954, 0.6728], ["O", 0.8943, 0.995, 0.9663], ["Ca", 0.8651, 0.3044, 0.1622], ["O", 0.2042, 0.6108, 0.8957], ["O", 0.4223, 0.4959, 0.4302], ["O", 0.895, 0.8974, 0.1619], ["O", 0.678, 0.7277, 0.9646], ["O", 0.7525, 0.3192, 0.9985], ["Ca", 0.7906, 0.4671, 0.639], ["Si", 0.241, 0.1005, 0.4746], ["Si", 0.5748, 0.994, 0.8062], ["O", 0.3861, 0.1056, 0.4716], ["Si", 0.8457, 0.7257, 0.7139], ["O", 0.5418, 0.8676, 0.8573], ["O", 0.2123, 0.0433, 0.3538], ["O", 0.4533, 0.341, 0.5912], ["O", 0.2415, 0.7937, 0.4363], ["Si", 0.474, 0.409, 0.0122], ["O", 0.5903, 0.4715, 0.9637], ["Si", 0.1714, 0.9887, 0.9692], ["Ca", 0.562, 0.3605, 0.2234], ["Si", 0.0737, 0.5261, 0.5658], ["O", 0.2209, 0.0145, 0.5762], ["O", 0.7004, 0.0158, 0.8561], ["O", 0.8413, 0.5633, 0.3492], ["O", 0.9254, 0.1127, 0.1584], ["Ca", 0.1369, 0.8269, 0.583], ["Ca", 0.267, 0.3661, 0.6355], ["O", 0.8032, 0.6938, 0.1657], ["Si", 0.6887, 0.2723, 0.4266], ["Ca", 0.3638, 0.7624, 0.855], ["O", 0.6055, 0.3836, 0.4153], ["Ca", 0.057, 0.7535, 0.8617], ["O", 0.9037, 0.6541, 0.8106], ["O", 0.501, 0.2817, 0.0516], ["O", 0.8131, 0.6595, 0.6015], ["Si", 0.5591, 0.994, 0.1847], ["O", 0.9651, 0.4465, 0.564], ["O", 0.2148, 0.5247, 0.2483], ["O", 0.0035, 0.7272, 0.2584], ["Ca", 0.3564, 0.2147, 0.9093], ["Ca", 0.8824, 0.996, 0.7761], ["O", 0.891, 0.4957, 0.1418], ["O", 0.7183, 0.7673, 0.4081], ["Ca", 0.6711, 0.8779, 0.5701], ["O", 0.1747, 0.4665, 0.4927], ["O", 0.6113, 0.3107, 0.8207], ["O", 0.2798, 0.9035, 0.9935], ["O", 0.3898, 0.7263, 0.0473], ["Ca", 0.8371, 0.5937, 0.9666], ["Ca", 0.1589, 0.0915, 0.7326], ["Si", 0.803, 0.563, 0.2199], ["Ca", 0.5604, 0.641, 0.1097], ["Ca", 0.275, 0.5614, 0.0723], ["Ca", 0.2763, 0.6198, 0.4073], ["O", 0.2059, 0.1153, 0.9482], ["O", 0.1158, 0.5283, 0.6988], ["O", 0.5239, 0.6634, 0.809], ["Si", 0.4724, 0.1568, 0.3776], ["Ca", 0.9717, 0.2811, 0.4752], ["O", 0.2175, 0.7304, 0.7266], ["O", 0.6486, 0.0609, 0.1125], ["Ca", 0.0809, 0.1524, 0.2679], ["O", 0.4458, 0.4843, 0.1224], ["O", 0.9275, 0.8335, 0.6991], ["O", 0.4246, 0.2649, 0.3177], ["O", 0.9799, 0.0688, 0.6255], ["Ca", 0.127, 0.8664, 0.3106], ["Si", 0.5099, 0.4325, 0.5107], ["O", 0.0052, 0.8984, 0.4643], ["O", 0.9701, 0.7324, 0.0298], ["O", 0.0891, 0.9808, 0.0846], ["Si", 0.9269, 0.7586, 0.1532], ["O", 0.3754, 0.412, 0.9225], ["O", 0.5916, 0.1716, 0.4466], ["Si", 0.2198, 0.5961, 0.7599], ["Si", 0.9398, 0.0121, 0.5057], ["Si", 0.6079, 0.8118, 0.3448], ["O", 0.6758, 0.5186, 0.2116], ["O", 0.5436, 0.7097, 0.2862], ["O", 0.4892, 0.0588, 0.2815], ["O", 0.0188, 0.3229, 0.2899]]}, "structure_after_r2scan": {"lattice_angstrom": [[11.845, 0.118, 0.008], [0.118, 12.166, -0.252], [0.008, -0.252, 11.677]], "sites_fractional": [["O", 0.1333, 0.9343, 0.847], ["O", 0.9734, 0.0928, 0.3909], ["O", 0.6001, 0.5107, 0.5969], ["O", 0.3209, 0.5296, 0.7129], ["Ca", 0.6632, 0.601, 0.432], ["Ca", 0.729, 0.9012, 0.0162], ["Ca", 0.6283, 0.173, 0.9786], ["Ca", 0.0309, 0.5138, 0.2924], ["O", 0.298, 0.8693, 0.2174], ["Si", 0.9541, 0.9853, 0.0731], ["O", 0.0645, 0.6411, 0.5068], ["Ca", 0.3654, 0.9158, 0.3978], ["Si", 0.5963, 0.7487, 0.8412], ["O", 0.785, 0.2817, 0.5319], ["O", 0.7795, 0.4561, 0.8273], ["Si", 0.6974, 0.3746, 0.8913], ["Ca", 0.9064, 0.7323, 0.4511], ["O", 0.8095, 0.004, 0.4888], ["O", 0.7614, 0.2417, 0.3058], ["Ca", 0.4874, 0.1837, 0.6743], ["O", 0.3047, 0.2142, 0.7406], ["Ca", 0.2358, 0.355, 0.3412], ["O", 0.489, 0.9149, 0.1078], ["Ca", 0.4944, 0.484, 0.7661], ["O", 0.1829, 0.224, 0.5051], ["O", 0.6813, 0.7605, 0.7327], ["Ca", 0.8001, 0.0525, 0.2979], ["Si", 0.3638, 0.8557, 0.1012], ["O", 0.5387, 0.8862, 0.4483], ["O", 0.4842, 0.0905, 0.8759], ["O", 0.6516, 0.9102, 0.2582], ["O", 0.5652, 0.0105, 0.6805], ["O", 0.9037, 0.9607, 0.9487], ["Ca", 0.8664, 0.2994, 0.1535], ["O", 0.1972, 0.617, 0.8978], ["O", 0.4501, 0.5047, 0.4218], ["O", 0.8962, 0.8897, 0.1557], ["O", 0.6696, 0.7323, 0.9573], ["O", 0.7606, 0.3045, 0.9889], ["Ca", 0.7969, 0.4546, 0.6338], ["Si", 0.2437, 0.105, 0.481], ["Si", 0.5634, 0.9953, 0.8155], ["O", 0.3878, 0.1191, 0.4805], ["Si", 0.8157, 0.725, 0.6993], ["O", 0.5241, 0.8692, 0.8499], ["O", 0.2176, 0.0524, 0.3539], ["O", 0.4548, 0.3499, 0.5887], ["O", 0.2472, 0.787, 0.4326], ["Si", 0.4813, 0.4154, 0.0116], ["O", 0.6002, 0.4635, 0.9559], ["Si", 0.18, 0.9883, 0.9664], ["Ca", 0.5252, 0.4022, 0.2509], ["Si", 0.0755, 0.5218, 0.5611], ["O", 0.2308, 0.0103, 0.5734], ["O", 0.6918, 0.008, 0.8667], ["O", 0.8425, 0.5689, 0.3495], ["O", 0.9237, 0.1012, 0.1389], ["Ca", 0.148, 0.8311, 0.5819], ["Ca", 0.2667, 0.3596, 0.6379], ["O", 0.8017, 0.6883, 0.1619], ["Si", 0.6994, 0.2675, 0.4278], ["Ca", 0.3446, 0.7687, 0.8571], ["O", 0.6215, 0.3816, 0.4216], ["Ca", 0.0487, 0.7597, 0.8653], ["O", 0.8861, 0.6829, 0.8066], ["O", 0.5026, 0.2968, 0.0659], ["O", 0.8075, 0.6381, 0.5923], ["Si", 0.5635, 0.9933, 0.1928], ["O", 0.9704, 0.4409, 0.5461], ["O", 0.2153, 0.5183, 0.2487], ["O", 0.0027, 0.7261, 0.2617], ["Ca", 0.3488, 0.22, 0.923], ["Ca", 0.8654, 0.0033, 0.765], ["O", 0.8877, 0.4882, 0.1407], ["O", 0.7229, 0.7763, 0.4175], ["Ca", 0.6807, 0.9032, 0.5726], ["O", 0.1851, 0.4632, 0.4939], ["O", 0.6163, 0.297, 0.8114], ["O", 0.2949, 0.9161, 0.9955], ["O", 0.3837, 0.7314, 0.0503], ["Ca", 0.8325, 0.5941, 0.9566], ["Ca", 0.1637, 0.0957, 0.7319], ["Si", 0.7985, 0.5613, 0.2192], ["Ca", 0.5615, 0.6533, 0.1104], ["Ca", 0.2726, 0.5696, 0.0721], ["Ca", 0.284, 0.6103, 0.4115], ["O", 0.197, 0.117, 0.9568], ["O", 0.1041, 0.5272, 0.7009], ["O", 0.4993, 0.6618, 0.8241], ["Si", 0.4695, 0.1636, 0.3794], ["Ca", 0.9783, 0.2692, 0.4694], ["O", 0.2048, 0.7241, 0.7228], ["O", 0.6546, 0.0592, 0.1239], ["Ca", 0.0872, 0.1353, 0.2456], ["O", 0.4475, 0.5054, 0.1135], ["O", 0.8641, 0.8428, 0.6625], ["O", 0.4146, 0.2689, 0.3236], ["O", 0.9844, 0.0657, 0.6257], ["Ca", 0.1308, 0.8623, 0.3088], ["Si", 0.521, 0.4354, 0.5134], ["O", 0.01, 0.8953, 0.4653], ["O", 0.9745, 0.716, 0.0305], ["O", 0.0928, 0.9676, 0.0784], ["Si", 0.9257, 0.7514, 0.1537], ["O", 0.3819, 0.4105, 0.9187], ["O", 0.5956, 0.1758, 0.4386], ["Si", 0.211, 0.595, 0.7591], ["Si", 0.9462, 0.0128, 0.4991], ["Si", 0.6113, 0.8182, 0.3526], ["O", 0.6699, 0.5238, 0.214], ["O", 0.5461, 0.7188, 0.2917], ["O", 0.4812, 0.0605, 0.2825], ["O", 0.0473, 0.3132, 0.2835]]}, "run_times": ["r²SCAN and HSE06 on the channel's crystal in our DFT code (8 atoms): 8 s on 16 vCPUs (Intel Xeon).", "melt, quench and vibrations of the glass with PET-MAD, 6 runs (113 atoms): 1,828 to 2,548 s each on 4 vCPUs (AMD EPYC).", "r²SCAN relaxation of the glass in our DFT code, 6 runs (113 atoms): 233 to 663 s each on 16 vCPUs (AMD EPYC, Intel Xeon).", "levels of the glass in our DFT code, once with HSE06 and twice with dielectric-dependent PBE0, 6 runs (113 atoms): 206 to 513 s each on 16 vCPUs (AMD EPYC, Intel Xeon).", "melt and quench of the insulator on the channel with PET-MAD, 10 runs (288 atoms): 1,222 to 1,606 s each on 16 vCPUs (AMD EPYC).", "r²SCAN relaxation of the stack in our DFT code, 10 runs (384 atoms): 162 to 609 s each on 16 vCPUs (AMD EPYC, Intel Xeon)."]}